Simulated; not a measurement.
{"formula": "La4ZnGaO", "space_group": "Cmcm", "property": "optical response and colour of a metal", "method": {"name": "r²SCAN", "program": "dft", "known_error": "In our tests on 21 metals, its reflectance near 633 nm missed the measured one by 4 percentage points in the median, but by 19 to 28 in copper, TiN and AuAl₂, and in an earlier test by 38 in VN."}, "notes": ["The spectrum is that of independent particles, without local fields or spin–orbit coupling. The free electrons' damping isn't calculated, but taken as 0.1 eV. The transitions between bands are smeared by 0.1 eV, and their lifetimes, which would smooth peaks and dips, are left out.", "A reflectance is a flat surface's at normal incidence, and the colour is that of its mirror reflection in daylight. They and ε are means over polarisations. The film is free-standing and has that mean ε, and the sunlight is AM1.5G. The sphere is far smaller than the wavelength, and a value for a range is a mean over photon energy.", "r²SCAN misplaces the f levels of La, so the transitions from or to them are unreliable.", "The lowest plasmon is taken as the first energy at which ε₁ rises through zero with an ε₂ under 2, or under 5 if that zero is sharp. The strongest peak of energy loss can lie far higher. Over 8 eV ε₁ often grazes zero, so the plasmon can be many eV wide, and another zero could have counted. Its energy hasn't been tested against measurement."], "values": {"unscreened_plasma_energy_of_free_electrons_eV": 2.52, "least_unscreened_plasma_energy_over_polarisations_eV": 2.35, "polarisation_of_plasmon_and_onset": "along b", "lowest_plasmon_eV": 10.75, "interband_onset_eV": null, "reflectance_percent": {"450 nm": 55, "550 nm": 55, "633 nm": 56, "650 nm": 56}, "permittivity_at_633_nm": {"ε1": -2.8, "ε2": 19}, "interband_ε2": {"0.5 eV": 18, "0.75 eV": 32, "1 eV": 35, "1.25 eV": 35, "1.5 eV": 27, "2 eV": 18, "3 eV": 8.6, "5 eV": 4.3}, "plasmonic_quality_−ε1/ε2_at_633_nm": 0.15, "colour_CIELAB": {"L*": 79, "a*": 0, "b*": 0, "C*": 0}, "sunlight_absorbed_by_an_opaque_piece_percent": 43, "daylight_through_a_10_nm_film_percent": 26, "width_of_hyperbolic_range_eV": 0.0, "absorption_of_a_small_sphere_in_water_um2_per_um3": {"400 to 700 nm": 20, "700 to 1350 nm": 5.0}, "mean_interband_ε2_from_800_to_2500_nm": 31}, "structure": {"cell": {"a": 7.142, "b": 14.93, "c": 7.141}, "sites": [["La", "4c", 0, 0.0704, 0.25], ["La", "4c", 0, 0.4275, 0.25], ["La", "8d", 0.25, 0.25, 0], ["Zn", "4c", 0, 0.8732, 0.25], ["Ga", "4c", 0, 0.6281, 0.25], ["O", "4c", 0, 0.248, 0.25]], "relaxed_in": "r²SCAN", "starting_structure": "a calculated one from the Alexandria database"}, "ground_state": {"method": "r²SCAN", "program": "dft", "energy_above_hull_meV_per_atom": 73, "magnetic_order": "none"}, "notes_on_the_results": {"notes": ["The free electrons' plasma energy is 2.52 eV (2.4 along a, 2.8 along b and 2.4 along c). The plasmon is given for light polarised along b, where the crystal conducts best. That polarisation's ε₁ first rises through zero at 0.51 eV, but with an ε₂ of 26 that is too damped to count as a plasmon. The lowest zero that is sharp, or has little loss, is the plasmon at 10.75 eV.", "Up to 8 eV, the mean ε₂ of the transitions between bands has a local peak of 37 at 0.9 eV. For light polarised along b, the ε₂ of the transitions between bands is already over 1 at 0.3 eV, the lowest energy that is looked at, so no onset is given. A clear window, in which it stays under 1 just above the plasmon, is looked for only where the plasmon lies under 5 eV.", "At 633 nm, by axis, ε is −4.3 + 19i along a, 0.49 + 19i along b and −4.6 + 19i along c. Depending on the polarisation, it reflects 57% along a, 52% along b and 58% along c, a contrast of 6 points.", "Between 0.5 and 5 eV, a small sphere of it in water absorbs with its most prominent peak at 3.84 eV, where its cross-section for each volume is 71 μm² per μm³ and ε is −1.6 + 4.9i. The sphere's plasmon needs ε₁ near −3.5 and a small ε₂.", "From 5.01 eV to 5.57 eV, ε₁ is negative for one polarisation and positive for another, and that is the widest of several such stretches. But to count as hyperbolic it has to be larger in size than ε₂ in both, and no such range is 0.05 eV wide. Within that stretch it comes nearest at 5.36 eV, where ε is −0.64 + 4.6i along a, 0.91 + 5.3i along b and −0.88 + 5.0i along c."]}, "run_times": {"this_property": ["r²SCAN single point with independent-particle optics (14 atoms, 144 k-points, 36-point k-mesh for the optics, 278 bands, k·p interpolation between the k-points): 6.3 min on 4 vCPUs (Intel Xeon)."]}}